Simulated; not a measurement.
{"formula": "Sr3CuMnO6", "space_group": "C2/c", "property": "electric field gradients and quadrupole couplings", "method": {"name": "r²SCAN+U (U = 3 eV on Cu and 1.7 eV on Mn)", "program": "dft", "known_error": "In our tests on 74 crystals, none a known magnet or with a U, 83 quadrupole couplings lay typically 10% from the measured ones, but small ones can be far off, and in four salts with nearly degenerate d orbitals Fe's Mössbauer splittings were mostly 1.6 to 3 times too large."}, "notes": ["The gradients are for atoms at rest. Vzz is the tensor's principal value of largest size. A coupling is the size of eQVzz/h, for the isotope's tabulated quadrupole moment Q (Stone, IAEA, INDC(NDS)-0833, 2021). A site's number counts its element's sites in the structure's order.", "The gradients are those of the magnetic state, whose order, uneven filling of the orbitals or slight distortion can give a site a gradient or an asymmetry that the structure's symmetry forbids. Where it makes a site's atoms differ, the largest is given. An NQR line leaves out the hyperfine field of that order, which would split it.", "The remaining notes are on the crystal's structure and ground state.", "In our tests on ten oxides and oxychlorides of divalent Cu, the gap in r²SCAN with a U missed measured ones by 0.4 eV on average, and was from 1.0 too narrow to 0.4 too wide.", "r²SCAN+U can choose the wrong magnetic order, or give one to a crystal that really has none.", "Where Cu is beyond divalent, the gap and the moments can be false: r²SCAN with a U gave both to LaCuO₃, whose films are paramagnetic metals (Wang et al., arXiv:2504.07369, 2025)."], "caution": "The crystal's structure or ground state is in some doubt; see the notes after the results.", "structure": {"cell": {"a": 9.092, "b": 9.638, "c": 6.638, "beta": 93.47}, "sites": [["Sr", "4e", 0, 0.1024, 0.25], ["Sr", "8f", 0.1845, 0.4265, 0.3804], ["Cu", "4e", 0, 0.7032, 0.25], ["Mn", "4c", 0.25, 0.25, 0], ["O", "8f", 0.0625, 0.3364, 0.0398], ["O", "8f", 0.147, 0.0825, 0.9273], ["O", "8f", 0.2171, 0.312, 0.7233]], "relaxed_in": "r²SCAN+U (U = 3 eV on Cu and 1.7 eV on Mn)", "starting_structure": "a calculated one from the Open Quantum Materials Database"}, "values": {"sites": {"Sr1": {"Vzz_1e21_V_per_m2": 5.04, "asymmetry": 0.77, "isotope": "87Sr", "quadrupole_coupling_size_MHz": 37.2, "highest_NQR_line_MHz": 5.88}, "Sr2": {"Vzz_1e21_V_per_m2": 7.36, "asymmetry": 0.71, "isotope": "87Sr", "quadrupole_coupling_size_MHz": 54.3, "highest_NQR_line_MHz": 8.67}, "Cu": {"Vzz_1e21_V_per_m2": -9.64, "asymmetry": 0.36, "Vzz_axis": "along b", "isotope": "63Cu", "quadrupole_coupling_size_MHz": 51.3, "highest_NQR_line_MHz": 26.2}, "Mn": {"Vzz_1e21_V_per_m2": -3.38, "asymmetry": 0.49, "isotope": "55Mn", "quadrupole_coupling_size_MHz": 27.0, "highest_NQR_line_MHz": 7.76}, "O1": {"Vzz_1e21_V_per_m2": -5.75, "asymmetry": 0.44, "isotope": "17O", "quadrupole_coupling_size_MHz": 3.56, "highest_NQR_line_MHz": 1.03}, "O2": {"Vzz_1e21_V_per_m2": 6.78, "asymmetry": 0.15, "isotope": "17O", "quadrupole_coupling_size_MHz": 4.2, "highest_NQR_line_MHz": 1.25}, "O3": {"Vzz_1e21_V_per_m2": -6.47, "asymmetry": 0.37, "isotope": "17O", "quadrupole_coupling_size_MHz": 4.01, "highest_NQR_line_MHz": 1.17}}}, "ground_state": {"method": "r²SCAN+U", "program": "dft", "energy_above_hull_meV_per_atom": 12, "magnetic_order": "antiferromagnetic"}, "notes_on_the_results": {"notes": ["By Löwdin's projections, Cu's d orbitals hold 9.33 electrons, and dxy + dx²−y² − (dxz + dyz)/2 − dz² is −0.56, with z along the axis of Vzz. These counts move charge from anions to cations, so they compare only between sites with like neighbours, and to about 0.03 electron. A positive imbalance makes Vzz more positive, but uneven p orbitals, which aren't counted, often outweigh it.", "The remaining notes are on the crystal's structure and ground state.", "The electrons with a U may settle in several states, and this is the lowest that a search found in this cell."]}, "run_times": {"this_property": ["r²SCAN+U single point with electric field gradients (22 atoms, 128 k-points, spin-polarised): 85 s on 16 vCPUs (AMD EPYC).", "r²SCAN+U single point (22 atoms, 128 k-points, spin-polarised): 1.7 min on 16 vCPUs (AMD EPYC).", "Together these used 50 vCPU-minutes."]}}